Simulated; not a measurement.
{"formula": "Ag6Ga2Al3", "space_group": "R-3m", "property": "optical response and colour of a metal", "method": {"name": "r²SCAN", "program": "dft", "known_error": "In our tests on 21 metals, its reflectance near 633 nm missed the measured one by 4 percentage points in the median, but by 19 to 28 in copper, TiN and AuAl₂, and in an earlier test by 38 in VN."}, "notes": ["The spectrum is that of independent particles, without local fields or spin–orbit coupling. The free electrons' damping isn't calculated, but taken as 0.1 eV. The transitions between bands are smeared by 0.1 eV, and their lifetimes, which would smooth peaks and dips, are left out.", "A reflectance is a flat surface's at normal incidence, and the colour is that of its mirror reflection in daylight. They and ε are means over polarisations. The film is free-standing and has that mean ε, and the sunlight is AM1.5G. The sphere is far smaller than the wavelength, and a value for a range is a mean over photon energy.", "r²SCAN puts the filled d bands of Ag too high, so any transitions from them begin too low, in a true metal by some tenths of an eV.", "The lowest plasmon is taken as the first energy at which ε₁ rises through zero with an ε₂ under 2, or under 5 if that zero is sharp. The strongest peak of energy loss can lie far higher. Over 8 eV ε₁ often grazes zero, so the plasmon can be many eV wide, and another zero could have counted. Its energy hasn't been tested against measurement."], "values": {"unscreened_plasma_energy_of_free_electrons_eV": 7.54, "least_unscreened_plasma_energy_over_polarisations_eV": 6.04, "polarisation_of_plasmon_and_onset": "across c", "lowest_plasmon_eV": 9.67, "interband_onset_eV": null, "reflectance_percent": {"450 nm": 78, "550 nm": 77, "633 nm": 78, "650 nm": 78}, "permittivity_at_633_nm": {"ε1": -21, "ε2": 18}, "interband_ε2": {"0.5 eV": 111, "0.75 eV": 72, "1 eV": 39, "1.25 eV": 29, "1.5 eV": 21, "2 eV": 17, "3 eV": 7.5, "5 eV": 4.1}, "plasmonic_quality_−ε1/ε2_at_633_nm": 1.2, "colour_CIELAB": {"L*": 90, "a*": 0, "b*": 0, "C*": 0}, "sunlight_absorbed_by_an_opaque_piece_percent": 19, "daylight_through_a_10_nm_film_percent": 20, "width_of_hyperbolic_range_eV": 0.0, "absorption_of_a_small_sphere_in_water_um2_per_um3": {"400 to 700 nm": 9.6, "700 to 1350 nm": 2.4}, "mean_interband_ε2_from_800_to_2500_nm": 51}, "structure": {"cell": {"a": 2.927, "c": 74.253}, "sites": [["Ag", "6c", 0, 0, 0.0895], ["Ag", "6c", 0, 0, 0.1826], ["Ag", "6c", 0, 0, 0.3633], ["Ga", "6c", 0, 0, 0.4538], ["Al", "3a", 0, 0, 0], ["Al", "6c", 0, 0, 0.2735]], "relaxed_in": "r²SCAN", "starting_structure": "a calculated one from the Alexandria database"}, "ground_state": {"method": "r²SCAN", "program": "dft", "energy_above_hull_meV_per_atom": 54, "magnetic_order": "none"}, "notes_on_the_results": {"notes": ["The free electrons' plasma energy is 7.54 eV (8.2 across c and 6.0 along c). The plasmon is given for light polarised across c, where the crystal conducts best. With the transitions between bands, the lowest plasmon lies at 9.67 eV, where that polarisation's ε₁ rises through zero and ε₂, with the free electrons' part, is 1.6.", "For light polarised across c, the ε₂ of the transitions between bands is already over 1 at 0.3 eV, the lowest energy that is looked at, so no onset is given. A clear window, in which it stays under 1 just above the plasmon, is looked for only where the plasmon lies under 5 eV.", "At 633 nm, by axis, ε is −28 + 14i across c and −7.5 + 25i along c. Depending on the polarisation, it reflects 85% across c and 63% along c, a contrast of 22 points.", "The absorption of a small sphere of it in water has no strong, clear peak between 0.5 and 5 eV, but rises to 128 μm² per μm³ by 5 eV. The sphere's plasmon needs ε₁ near −3.5 and a small ε₂."]}, "run_times": {"this_property": ["r²SCAN single point with independent-particle optics (11 atoms, 484 k-points, 132 bands, k·p interpolation between the k-points): 3.1 min on 4 vCPUs (Intel Xeon)."]}}